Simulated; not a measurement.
{"formula": "C16H24Br2N4O2S2", "space_group": "P-1", "property": "band gap", "method": {"name": "HSE06, without phonons or spin–orbit coupling, but for the values that name the coupling", "program": "dft", "known_error": "In our tests on crystals of molecules or rare-gas atoms, HSE06's gap was 2 to 4.6 eV narrower than our G₀W₀'s and 3.8 narrower than one measured band gap, though 0.3 above one edge of absorption."}, "notes": ["Coordinates of k are in the reciprocal axes of the conventional cell."], "structure": {"cell": {"a": 7.216, "b": 8.222, "c": 8.893, "alpha": 74.96, "beta": 85.26, "gamma": 77.22}, "sites": [["C", "2i", 0.0741, 0.1411, 0.4176], ["C", "2i", 0.1061, 0.8341, 0.5125], ["C", "2i", 0.1108, 0.3874, 0.7314], ["C", "2i", 0.1812, 0.9748, 0.4293], ["C", "2i", 0.1644, 0.2185, 0.8451], ["C", "2i", 0.1745, 0.0586, 0.8281], ["C", "2i", 0.2828, 0.9831, 0.0758], ["C", "2i", 0.3709, 0.944, 0.3449], ["H", "2i", 0.015, 0.4804, 0.7848], ["H", "2i", 0.0399, 0.3717, 0.634], ["H", "2i", 0.1339, 0.2507, 0.356], ["H", "2i", 0.1388, 0.0244, 0.7264], ["H", "2i", 0.1898, 0.705, 0.5213], ["H", "2i", 0.2372, 0.4394, 0.6867], ["H", "2i", 0.2452, 0.7975, 0.9613], ["H", "2i", 0.2996, 0.5358, 0.0598], ["H", "2i", 0.3426, 0.5767, 0.88], ["H", "2i", 0.3703, 0.7497, 0.2259], ["H", "2i", 0.4265, 0.0624, 0.3082], ["H", "2i", 0.4744, 0.8452, 0.4199], ["O", "2i", 0.2441, 0.6007, 0.959], ["N", "2i", 0.2396, 0.9282, 0.9568], ["N", "2i", 0.3559, 0.8806, 0.2081], ["S", "2i", 0.2374, 0.2054, 0.0319], ["Br", "2i", 0.4201, 0.4483, 0.3025]], "relaxed_in": "r²SCAN+rVV10", "starting_structure": "a measured one from the Crystallography Open Database"}, "values": {"band_gap_eV": 4.27, "gap_type": "direct", "valence_top_at": "zone-boundary point k = (0.5, 0.5, 0)", "conduction_bottom_at": "zone-boundary point k = (0.5, 0.5, 0)", "least_direct_gap_eV": 4.27, "band_gap_with_spin_orbit_eV": 4.26}, "ground_state": {"method": "r²SCAN+rVV10", "program": "dft", "energy_above_hull_meV_per_atom": 158, "band_gap_eV": 3.46, "magnetic_order": "none"}, "notes_on_the_results": {"notes": ["The valence bands are as high at the zone-boundary point k = (0.5, 0, 0), to within 0.01 eV.", "The gap with spin–orbit coupling is HSE06's, less the 0.01 eV that the coupling takes from the gap in r²SCAN on this structure.", "The remaining notes are on the crystal's structure and ground state.", "Its volume ends 7% smaller than in the measured structure from which it began. The calculation leaves out thermal and zero-point expansion."]}, "run_times": {"this_property": ["HSE06 single point with band energies (50 atoms, 12 k-points, bands at 6 k-points): 24 s on 16 vCPUs (AMD EPYC).", "r²SCAN single point, 2 runs (50 atoms): 11 s (24 k-points) and 14 s (80 k-points) on 16 vCPUs (AMD EPYC).", "r²SCAN single point with band energies, 3 runs (50 atoms, 24 k-points): from 8 s (bands at 30 k-points) to 20 s (bands at 108 k-points) on 16 vCPUs (AMD EPYC), summing to 40 s.", "r²SCAN+SOC single point with band energies (50 atoms, 24 k-points, with a search for the band edges over many further k-points): 22 s on 16 vCPUs (AMD EPYC).", "Together these used 30 vCPU-minutes.", "Of these, the runs added for a study of the band edges with spin–orbit coupling (methods run: r²SCAN, r²SCAN+SOC) used 23 vCPU-minutes.", "A calculation may also rest on runs that weren't added for it."]}}